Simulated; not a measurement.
{"film": "amorphous Ga–Zn oxide (Ga:Zn = 5:1)", "defect": "two H in an oxygen vacancy", "method": "Plane-wave PAW DFT in VASP 6.6.1, with the potentials In_d, Ga_d_GW, Zn, O and H, at 450 eV, in a periodic amorphous cell of about 72 metal atoms, made self-consistent at the one k-point (¼, ¼, ¼). Each run begins with a rough one in PBEsol, which in a charged cell gives a BRMIX warning, as it starts from neutral atoms. Every run is a single point at a structure that r²SCAN relaxed in our DFT code, in a cell that a learned potential had quenched. A defect's structure is a minimum from a search about one site. It needn't be the lowest there, nor its charge the stable one. The cell has one defect for about 100 O, and a uniform background cancels any charge. Its O are matched to the perfect film's by the least movement, which also names any vacant site, and a distance from the defect is from the nearest of that site and its H. r²SCAN and LAK are meta-GGAs, and HSE06 is a screened hybrid. A shift is a core electron's binding energy, as XPS sees it, less its element's mean in the perfect cell. An initial-state shift has no hole, and is that of the depth of r²SCAN's 1s level, for the metals too. A shift with the hole comes from the cost in total energy of taking an electron from one atom's O 1s, In 3d, Ga 2p or Zn 2p shell and out of the cell, while the valence electrons relax, without spin, and the atoms and the other core electrons are held. That cost less the 1s level's depth is set against its mean over eight O, or two atoms of that metal, drawn at random from the perfect cell, and the difference is added to the initial-state shift. A defect's cell is aligned with the perfect one on the levels of the half of the atoms that lie furthest from the defect. The atoms described are any hydroxyl's O, the nearest metal to any H on metal and, where electrons are trapped, the nearby metal or pair of metals whose spheres gain most s electrons in r²SCAN. Beside an H, those must also match the metals that hold the electrons in our DFT code. If that leaves no O or no metal, the most changed one is added, which is that within 4 Å whose 1s level the defect moves most, up or down. In, Ga and Zn count as bonded to O within 2.65, 2.35 and 2.5 Å, and to H within 2.45, 2.2 and 2.25, and H to O within 1.3.", "film's_making": "The film is modelled by 8 cubic, periodic and stoichiometric cells of 174 atoms, with no surface and no hydrogen of their own. A learned potential cooled each from a melt, at 10 K/ps from 1,900 to 700 K, at no pressure. r²SCAN relaxed the cells to zero pressure, though a cube keeps a shear stress of about 1 GPa, and aged them: it put a vacancy (neutral, and +2) or a proton at each O, or a hydride beside each metal atom, relaxed, undid that and relaxed again, and kept any form that was over 0.04 eV lower with no O–O or metal–metal bond. A wider search can still find lower ones. A sputtered or ALD film isn't made so, and its structure may differ.", "known_errors": "An initial-state shift can have the wrong sign beside a defect: in our first 450 or so defects, r²SCAN's hole added 0.4 to 1.0 eV at a hydroxyl, and took 0.3 to 1.0 eV from a metal with trapped electrons, 0.2 ± 0.1 from a hydride's metal and 0.1 ± 0.2 from an O beside a vacancy. Beside a charged defect that was alone, with no free carriers, the shifts would be roughly 0.2 eV higher for each positive charge and lower for each negative one, which can be 100% of them, and that isn't added. The few drawn atoms leave the zero of the shifts with a hole unsure by about 0.04 eV, or 8% of a shift of 0.5 eV. In five defects' cells, a cutoff of 600 eV or four k-points moved r²SCAN's shifts by at most 0.01 eV, or 2% of their mean size. Between gases, such shifts were within about 5% of those of PySCF with all electrons, though each metal had only two or three gases. No larger cell was tried, and no second code has repeated a film.", "lab_check": "Against hydroxyls' measured O 1s shifts in eight crystalline hydroxides and oxyhydroxides, r²SCAN's were 14% (0.16 eV) off on average, mostly too small, which passes our bar of 25%. LAK's and HSE06's were 12% off. In amorphous InGaZnO₄, ZnGa₂O₄ and ZnAl₂O₄, seven separations of O 1s from a metal's line, less the same in that metal's own oxide, were 92% (0.23 eV) off in r²SCAN, which misses that bar, though the sources themselves scatter by 0.1 to 0.3 eV. The shifts of metal–metal bonds in GaSe and InSe had the right sign and were 33% too small, but are too few for a test. No shift at a vacancy or a hydride was checked.", "series": "XPS shifts: pairs of H in oxygen vacancies in amorphous Ga–Zn oxide (Ga:Zn = 5:1)", "cell": {"name": "cell 1, site 151", "atoms_with_no_defect": "Ga60 Zn12 O102", "side_Å": 12.77, "film's_density_g/cm³": 5.2}, "charge": "+2", "hydrogen_is": "one H on metal and a hydroxyl", "metals_about_the_vacant_site_in_the_perfect_film": "Ga2Zn2", "atoms_within_4_Å_of_the_defect_or_described_below,_by_their_numbers_in_this_cell,_xyz_in_Å": "the vacant site: 0.27 -0.02 -0.50; H 173: 0.00 0.00 0.00; H 174: 1.42 -0.85 1.91; O 167: 1.08 -0.54 2.79; Ga 48: -1.54 -0.24 -0.24; O 141: 2.29 -1.44 0.52; Zn 69: 0.26 2.09 0.08; Ga 29: 0.22 -0.81 -2.68; O 88: -1.46 -0.50 -2.08; Zn 62: 2.75 0.16 -0.56; O 154: -0.73 1.69 1.70; Ga 4: 0.07 -1.70 3.95; O 99: 1.87 0.12 -2.55; Ga 35: 0.05 1.02 3.17; O 156: 2.09 1.72 0.39; O 92: -0.13 2.34 -1.88; O 157: -1.88 -2.07 0.02; Zn 66: 4.18 -1.44 1.16; O 87: -2.79 1.04 0.09; O 143: 0.80 -2.47 -2.16; O 121: -1.05 -2.64 2.80; Ga 3: 1.91 -2.76 -0.68; O 166: 1.74 -2.61 4.56; Zn 63: 3.30 -2.99 3.42; O 100: 3.48 1.13 3.42; O 129: 0.67 -3.72 0.60; Ga 39: 1.35 1.93 -2.89; Ga 32: 3.29 1.94 1.77; O 89: -0.99 -0.14 4.24; O 150: 4.32 0.50 0.72; O 119: 4.58 -1.62 3.05; Ga 54: -1.07 -3.37 1.13; O 85: 1.01 1.97 4.36; Ga 57: -2.51 2.11 1.99; Ga 6: 2.55 1.10 5.07; O 117: 3.51 -4.17 1.95; O 146: -0.38 -0.39 -4.35; O 73: 3.52 -1.92 -1.80", "atoms": [{"line": "O 1s of atom 167", "is": "a hydroxyl's O", "neighbours_(and_how_many_O_each_metal_has)": "Ga at 1.90 Å (4 O), Ga at 1.93 Å (5 O); H at 0.996 Å", "from_the_defect_Å": 1.0, "in_the_perfect_film": "Ga at 1.85 Å (5 O), Ga at 1.86 Å (5 O), Zn at 1.99 Å (4 O)", "moved_from_there_Å": 0.14, "initial-state_shift_in_r²SCAN_eV": 0.41, "of_which_the_change_from_the_perfect_film_eV": 1.31, "shift_with_the_hole_eV": {"r²SCAN": 0.99, "LAK": 1.09, "HSE06": 0.99}}, {"line": "Ga 2p of atom 48", "is": "the nearest metal to an H on metal", "neighbours": "O at 1.83, 1.86 and 1.88 Å; H at 1.57 Å; nearest metal Zn at 2.96 Å", "from_the_defect_Å": 1.57, "in_the_perfect_film": "O at 1.83, 1.87, 1.90, 2.00 and 2.18 Å; nearest metal Zn at 2.88 Å", "moved_from_there_Å": 0.2, "initial-state_shift_in_r²SCAN_eV": 0.19, "of_which_the_change_from_the_perfect_film_eV": 0.0, "shift_with_the_hole_eV": {"r²SCAN": 0.05, "LAK": 0.02, "HSE06": 0.05}}], "other_atoms_within_4_Å": {"columns": "the atom (and its neighbours), its distance from the defect in Å, its initial-state shift in r²SCAN, and the change in that from the perfect film, in eV", "rows": ["O 141 (GaZn2, was GaZn3) 1.74 -0.33 0.12", "Zn 69 (4 O and 1 H, was 5 O) 2.11 -0.17 -0.12", "Ga 29 (4 O, was 5 O) 2.32 0.63 0.66", "O 88 (Ga3, was Ga4) 2.40 0.17 0.35", "Zn 62 (4 O) 2.48 0.17 0.48", "O 154 (Ga2Zn, was Ga3Zn) 2.51 -0.11 -0.20", "Ga 4 (5 O) 2.59 0.38 0.62", "O 99 (Ga3Zn, was Ga3) 2.60 1.64 1.29", "Ga 35 (4 O, was 5 O) 2.64 -0.07 0.32", "O 156 (GaZn2, was Ga2Zn2) 2.67 -0.70 -0.16", "O 92 (Ga2Zn) 2.77 0.45 0.06", "O 157 (Ga3) 2.80 0.38 0.38", "Zn 66 (4 O) 2.92 -0.32 0.16", "O 87 (Ga3) 2.98 0.07 0.29", "O 143 (Ga3) 3.01 0.84 0.36", "O 121 (Ga2Zn) 3.17 -0.18 0.28", "Ga 3 (5 O) 3.19 0.26 0.17", "O 166 (Ga2Zn2) 3.20 0.81 0.36", "Zn 63 (3 O, was 4 O) 3.23 0.78 0.67", "O 100 (Ga3) 3.23 -0.18 0.25", "O 129 (Ga3) 3.25 0.14 0.37", "Ga 39 (4 O) 3.27 0.58 0.27", "Ga 32 (5 O) 3.37 -0.24 0.09", "O 89 (Ga3) 3.42 0.08 0.55", "O 150 (Ga2Zn2, was Ga2Zn) 3.42 -0.32 0.02", "O 119 (GaZn2) 3.45 -0.19 0.41", "Ga 54 (4 O) 3.63 -0.11 0.27", "O 85 (Ga3) 3.76 -0.13 0.17", "Ga 57 (5 O) 3.84 -0.33 0.07", "Ga 6 (5 O) 3.88 -0.01 -0.02", "O 117 (GaZn2) 3.93 -0.05 0.46", "O 146 (Ga3) 3.93 0.14 0.23", "O 73 (Ga3) 3.98 0.06 0.26"]}, "initial-state_shifts_in_r²SCAN_of_the_cell's_100_O_other_than_a_hydroxyl's": {"mean_change_from_the_perfect_film_of_the_20_within_4_Å_eV": 0.29, "greatest_eV": {"here": 1.64, "at_the_same_sites_in_the_perfect_film": 0.94}, "number_over_+0.8_eV": {"here": 6, "at_the_same_sites_in_the_perfect_film": 3}}, "rough_addition_to_the_shifts_beside_the_defect_if_it_were_alone,_with_no_background_or_free_carriers,_as_a_point_charge_in_the_film's_calculated_static_permittivity_eV": 0.48, "mean_seconds_for_one_hole_on_16_vCPUs,_with_the_last_two_starting_from_r²SCAN's_orbitals": {"the start in PBEsol": 354, "r²SCAN": 442, "LAK": 430, "HSE06": 3681}, "run_times": ["r²SCAN ground state, with core levels and field gradients, in VASP, 2 runs (174 to 175 atoms): 501 to 551 s each on 16 vCPUs (Intel Xeon).", "single points with a core hole in r²SCAN, then LAK, then HSE06, in VASP, 2 runs (175 atoms): 4,707 to 5,111 s each on 16 vCPUs (AMD EPYC).", "LAK ground state, with core levels and field gradients, in VASP (175 atoms): 466 s on 16 vCPUs (AMD EPYC).", "HSE06 ground state, with core levels and field gradients, in VASP (175 atoms): 2,965 s on 16 vCPUs (Intel Xeon)."]}